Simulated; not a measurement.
{"material": "amorphous Hf₅₁Ti₃₉Zr₁₀ oxide", "nominal_atomic_percent": {"Hf": 17.0, "O": 66.67, "Ti": 13.0, "Zr": 3.33}, "how_its_cells_were_made": "The learned potential PET-MAD-S 1.6 cooled 6 melts of about 100 atoms (starting temperature 4000 to 4300 K) at 88 to 280 K/ps, with its pressure corrected to DFT's, to 45% of their starting temperature, and then to 300 K in a few ps. VASP, in r²SCAN+rVV10 without spin, then relaxed each glass's atoms and volume at 0 K. Springs kept the hot anions from pairing. So fast a quench leaves more disorder than a real glass has, and the composition may really crystallise or unmix.", "cell": "Number 6 of 6. One cell's values scatter about the glass's.", "atoms_in_the_cell": {"Hf": 17, "O": 66, "Ti": 13, "Zr": 3}, "structure": {"method": "A learned potential's quench, last relaxed in r²SCAN+rVV10 by our DFT code.", "cubic_cell_side_angstrom": 10.672, "positions_angstrom": {"Hf": [[7.43, 0.6, 3.68], [8.92, 6.79, 8.4], [10.52, 3.51, 3.34], [2.26, 2.06, 7.62], [8.97, 6.47, 2.74], [5.13, 2.74, 4.88], [1.56, 8.76, 7.14], [3.92, 7.56, 1.06], [4.47, 2.19, 1.63], [1.65, 2.74, 10.66], [9.43, 8.15, 5.56], [1.21, 5.33, 8.66], [5.26, 9.98, 9.58], [10.28, 0.76, 5.27], [4.22, 10.49, 6.09], [0.9, 8.53, 3.03], [7.75, 4.88, 5.29]], "O": [[4.97, 6.56, 5.67], [4.85, 5.71, 8.38], [0.89, 4.59, 10.65], [10.57, 5.3, 2.18], [1.21, 7.61, 4.9], [8.65, 4.32, 3.44], [10.54, 7.27, 7.15], [7.87, 7.73, 1.54], [6.24, 1.07, 5.34], [1.35, 4.67, 6.76], [8.16, 8.48, 7.15], [3.62, 9.33, 0.01], [5.86, 9.24, 5.38], [2.85, 3.98, 8.88], [0.73, 2.96, 8.83], [4.99, 8.42, 8.28], [2.4, 6.95, 7.82], [7.62, 5.34, 1.53], [8.82, 8.34, 9.83], [9.39, 10.16, 0.89], [2.49, 0.01, 7.21], [3.55, 0.11, 4.22], [0.99, 2.1, 4.32], [5.96, 3.47, 0.95], [1.09, 9.35, 9.17], [2.23, 7.17, 2.13], [5.41, 3.49, 9.27], [7.43, 6.87, 4.29], [0.31, 6.92, 9.84], [1.24, 4.72, 4.15], [3.8, 2.06, 6.28], [10.44, 7.55, 1.43], [0.23, 2.6, 1.61], [3.36, 8.63, 6.2], [6.0, 8.41, 0.1], [0.04, 9.64, 6.13], [9.85, 4.98, 8.42], [9.12, 3.58, 5.94], [4.87, 7.76, 2.84], [6.95, 10.18, 2.14], [8.75, 1.02, 6.93], [7.37, 5.92, 9.52], [5.55, 0.19, 7.73], [9.65, 6.09, 4.96], [0.9, 10.42, 3.69], [2.78, 6.24, 10.5], [9.11, 1.66, 3.77], [8.43, 10.04, 4.97], [7.64, 5.85, 7.07], [6.21, 4.29, 3.89], [6.11, 3.9, 6.34], [5.11, 5.97, 0.59], [2.67, 1.11, 1.54], [3.6, 2.62, 3.48], [1.23, 9.43, 1.08], [6.05, 2.01, 3.04], [7.19, 10.6, 9.86], [0.48, 1.74, 6.77], [9.68, 8.29, 3.55], [8.07, 2.24, 1.36], [2.8, 1.29, 9.47], [7.63, 3.28, 8.5], [0.61, 0.94, 10.53], [3.39, 3.6, 0.71], [5.21, 1.08, 0.1], [9.04, 1.83, 9.76]], "Ti": [[4.16, 4.71, 9.94], [9.67, 1.34, 0.69], [6.4, 4.63, 8.01], [2.29, 1.1, 3.42], [1.04, 6.16, 0.89], [7.13, 3.69, 2.35], [2.06, 10.42, 10.43], [10.51, 8.64, 10.52], [5.72, 7.65, 4.45], [0.83, 5.8, 5.43], [6.81, 6.6, 0.39], [4.21, 7.19, 7.29], [7.66, 9.41, 0.7]], "Zr": [[7.34, 10.33, 6.81], [6.94, 2.19, 10.16], [9.59, 2.88, 7.81]]}}, "density": {"method": "The volume that VASP's r²SCAN+rVV10 gave after the learned potential's quench.", "known_error": "It was 4% from the measured density (root mean square) in 45 oxide glasses and dense films.", "g_per_cm3": 6.81}, "thermal_conductivity": {"method": "Calculated by the harmonic theory of Allen and Feldman, in r²SCAN+rVV10 without spin, by our plane-wave PAW DFT code. That relaxed the cell's atoms again at its volume, to 0.003 eV/Å, and found its force constants by perturbation theory, at 500 eV and Γ. They were interpolated to 4×4×4 wavevectors, with the long-ranged forces of the Born charges. A mode's diffusivity sums its couplings to the others by the heat flux, and we gave that sum's delta function a Gaussian's standard deviation of 1.2 meV, which is four spacings of the lower half of the modes. The modes have Bose–Einstein statistics, and the structure is frozen at every temperature. Anharmonicity, the long free paths of sound waves, any electrons' heat and a film's interfaces are left out.", "known_error": "It usually reads low, and it failed its check on films. For about 55 bulk oxide glasses at room temperature, it gave a median 0.8 of the measured value, and 0.65 to 1.1 for eight in ten. About a quarter of those were measured as diffusivities, which we multiplied by our own heat capacities. For 19 oxide and nitride films the median was 0.8 too, but that range was 0.5 to 1.6, and it predicted the changes between one laboratory's films no better than assuming none. In–Zn and In–Ga–Zn oxides read 0.45 to 0.75, and no oxide of Hf or Zr could be checked. Other temperatures are nearly unchecked, and the cold values can be much lower still, as Si₃N₄'s was at 100 K.", "at_300_k_w_per_m_k": 0.882, "along_x_y_and_z_at_300_k_w_per_m_k": [0.891, 0.872, 0.884], "by_temperature_w_per_m_k": {"100 K": 0.393, "150 K": 0.568, "200 K": 0.705, "250 K": 0.807, "300 K": 0.882, "400 K": 0.978, "500 K": 1.03, "600 K": 1.06}}, "dielectric_response": {"method": "Perturbation theory in r²SCAN+rVV10 by our DFT code, on a shifted 2×2×2 mesh, with the ions' part from the harmonic modes at Γ. One soft mode can dominate that part in a cell.", "known_error": "These weren't themselves checked against measurements. In 356 oxide cells both constants were a median 2% above those of a method in VASP, whose static constant erred by about 25% against measured oxides. That one was 1.6 to 1.8 times too high for five of nine films with much La or Zr, and only 0.4 to 0.6 of the four highest measured constants, those of Nb₂O₅, SrTa₂O₆, LaLuO₃ and a bismuth borate.", "electronic_dielectric_constant": 4.7, "static_dielectric_constant": 21.7, "mean_born_charges_e": {"Hf": 5.13, "O": -2.54, "Ti": 4.97, "Zr": 5.25}}, "notes_on_the_results": {"remarks": ["1 of the 6 melts showed Bragg peaks at first, and ended amorphous only when cooled again, faster."]}, "run_times": ["r²SCAN+rVV10 relaxation, perturbation theory with a field and Allen–Feldman sums in our DFT code (99 atoms): 778 s on 16 vCPUs (AMD EPYC)."]}